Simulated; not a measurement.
{"formula": "YScBr6", "space_group": "C2", "property": "refractive index and optical absorption", "method": {"name": "r²SCAN+rVV10 by independent particles, moved to HSE06's gap, without excitons, local fields, phonons or spin–orbit coupling", "program": "dft", "known_error": "In our tests on 54 crystals with direct gaps over 1.2 eV, it missed the refractive index measured below the gap by 3% on average, while Abbe numbers were about a quarter too high, and absorption near the edge was often only half the measured."}, "notes": ["Local fields would lower the index and the absorption most for light polarised perpendicular to its layers. In our tests on four layered semiconductors, that index less the one within the layers was 0.2 to 0.6 too high, so a large birefringence may be half the real one, and a small one many times too small or of the wrong sign.", "The onsets rest on HSE06's gap, which is too narrow in such halides, and leave out excitons, which lower a real edge and so take back part of that error. In our tests on five, that gap lay from 1.5 eV under the measured edge of absorption to 0.3 above it.", "Coordinates of k are in the reciprocal axes of the conventional cell.", "The remaining notes are on the crystal's structure and ground state.", "The gap of a halide in r²SCAN+rVV10 is typically 25 to 35% too narrow, by our tests."], "caution": "Some of these results are doubtful; see the notes after them.", "structure": {"cell": {"a": 6.873, "b": 11.89, "c": 6.714, "beta": 109.85}, "sites": [["Y", "2a", 0, 0, 0], ["Sc", "2a", 0, 0.3327, 0], ["Br", "4c", 0.23, 0.1739, 0.249], ["Br", "4c", 0.2343, 0.3363, 0.7577], ["Br", "4c", 0.2439, 0.488, 0.2451]], "relaxed_in": "r²SCAN+rVV10", "starting_structure": "a guess, made by putting other elements into another crystal's structure, and relaxing or resizing it with learned potentials"}, "values": {"refractive_index_at_long_wavelengths": 1.91, "electronic_permittivity": 3.66, "refractive_index_at_589_nm": 1.97, "refractive_index_at_589_nm_by_polarisation": {"nearly perpendicular to the ab plane": 1.94, "at 3° from a": 1.98, "along b": 1.98}, "birefringence_at_long_wavelengths": 0.034, "birefringence_at_589_nm": 0.04, "abbe_number": 23, "onset_of_direct_absorption_at_1_per_μm_eV": 4.54, "onset_above_band_gap_eV": 0.24, "onset_of_direct_absorption_at_10_per_μm_eV": 4.63, "direct_absorption_at_589_nm_per_μm": 0, "efficiency_of_an_ideal_solar_cell_0.5_μm_thick_by_direct_absorption_percent": 0.0}, "ground_state": {"method": "r²SCAN+rVV10", "program": "dft", "energy_above_hull_meV_per_atom": 4, "magnetic_order": "none"}, "notes_on_the_results": {"notes": ["Every transition is moved up by 0.90 eV, which makes the least direct gap 4.32 eV, as in HSE06. That is also its band gap, to within 0.02 eV.", "The transition across r²SCAN+rVV10's least direct gap, at the zone-boundary point k = (0, 1, 0), is weak: its Kane energy 2|p|²/m is 0.06 eV, as a mean over polarisations. The first transition at that point whose mean Kane energy is 1 eV or more lies 0.87 eV higher.", "The polarisations' onsets lie close together: their spread, from where one reaches 1 per μm to where all do, is 0.07 eV.", "Up to 11 eV, the mean ε₂, smoothed by 0.1 eV, has peaks of 3.8 at 5.2 eV, 4.2 at 6.3 eV, 4.9 at 8.0 eV and 3.6 at 10.4 eV.", "Spin–orbit coupling, which is left out, narrows the least direct gap by 0.05 eV, and may move the onsets by as much."]}, "run_times": {"this_property": ["HSE06 single point with band energies (8 atoms, 3×3×3 k-mesh, bands at 6 k-points): 14 s on 16 vCPUs (AMD EPYC).", "r²SCAN+rVV10 single point with independent-particle optics (8 atoms, 80 k-points, 88 bands, k·p interpolation between the k-points): 53 s on 4 vCPUs (Intel Xeon).", "r²SCAN+rVV10 single point with independent-particle optics (8 atoms, 80 k-points, 1 k-point for the optics, 29 empty bands): 30 s on 4 vCPUs (Intel Xeon).", "Together these used 9.3 vCPU-minutes."]}}